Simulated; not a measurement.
{"formula": "MgZr2Ir5B2", "space_group": "P4/mbm", "property": "relaxed structure and formation energy", "method": {"name": "r²SCAN", "program": "our DFT code", "known_error": "On alloys and other crystals with few anions or none in our tests, it missed measured formation enthalpies by 0.05 eV per atom and volumes by 1.5% on average. Its competing phases and elements may have used any of our builds. Put on one zero, their energies agreed within 0.13 meV per atom in nine of ten, but about one magnetic run in fifty ended in another state."}, "notes": ["A learned potential took the relaxation's first steps, and DFT finished it. No distortion of lower symmetry was looked for, except any that an order of spins or orbitals brings, so the crystal may be unstable against one.", "The values with spin–orbit coupling rest on a further run, with no atom moved. All the others leave it out. In our tests on six compounds, our DFT code and VASP differed by 0.01 eV per atom on average in the coupling's effect on the formation energy.", "The hull is built from a list of measured and predicted phases of these elements, in the same method. Most of those were relaxed by a learned potential and then loosely by DFT, which in a few left the potential's cell as it was.", "In our tests the cohesive energies of 22 transition metals missed by 0.4 eV per atom on average, and a compound carries its elements' errors in proportion.", "The states at the Fermi level are averaged over about 0.1 eV.", "A label such as Ir1 counts that element's sites, in the structure's order.", "Our list of phases has no other structure of this formula, so none was compared."], "values": {"formation_energy_eV_per_atom": -0.815, "energy_above_hull_meV_per_atom": 34, "cohesive_energy_eV_per_atom": 6.92, "band_gap_eV": 0.0, "states_at_fermi_level_per_eV_per_atom": 0.25, "unenhanced_sommerfeld_coefficient_mJ_per_K2_per_mol_of_atoms": 0.59, "density_g_per_cm3": 14.21, "volume_Å3_per_atom": 13.9, "magnetic_order": "none", "formation_energy_with_spin_orbit_eV_per_atom": -0.796, "band_gap_with_spin_orbit_eV": 0.0, "states_at_fermi_level_with_spin_orbit_per_eV_per_atom": 0.25, "dimensions_of_bonding": 3, "is_polar": false, "nearest_neighbours_Å": {"Ir–B": 2.21, "Zr–B": 2.67, "Mg–Ir": 2.69}, "neighbours": {"Mg": "8 Ir at 2.69 Å and 2 Mg at 3.13 Å", "Zr": "3 B (1 at 2.67 and 2 at 2.87 Å), 10 Ir (2 at 2.83, 4 at 2.88 and 4 at 2.97 Å) and 2 Zr at 3.13 Å", "Ir1": "4 B at 2.26 Å, 4 Ir at 2.71 Å and 4 Zr at 2.83 Å", "Ir2": "2 B at 2.21 Å (90° apart), 2 Mg at 2.69 Å, 6 Ir at 2.71 to 3.13 Å and 4 Zr (2 at 2.88 and 2 at 2.97 Å)", "B": "6 Ir (4 at 2.21 and 2 at 2.26 Å) and 3 Zr (1 at 2.67 and 2 at 2.87 Å)"}, "shortest_distances_of_other_pairs_Å": {"Mg–Zr": 3.47}, "lowest_mixture_of_other_formulas": [{"formula": "Zr2Ir6B", "space_group": "Fm-3m", "share_of_atoms": 0.562, "formation_energy_eV_per_atom": -0.887, "structure_is_from": "the Materials Project"}, {"formula": "Mg2Ir2B", "space_group": "Immm", "share_of_atoms": 0.188, "formation_energy_eV_per_atom": -0.568, "structure_is_by_analogy": true}, {"formula": "ZrB2", "space_group": "P6/mmm", "share_of_atoms": 0.15, "formation_energy_eV_per_atom": -1.063, "structure_is_from": "the Materials Project"}, {"formula": "MgZrIr2", "space_group": "Fm-3m", "share_of_atoms": 0.1, "formation_energy_eV_per_atom": -0.839, "structure_is_from": "the Materials Project"}], "energy_above_that_mixture_meV_per_atom": 34}, "structure": {"cell": {"a": 9.427, "c": 3.128}, "sites": [["Mg", "2a", 0, 0, 0], ["Zr", "4g", 0.1772, 0.6772, 0], ["Ir", "2c", 0, 0.5, 0.5], ["Ir", "8j", 0.0701, 0.2208, 0.5], ["B", "4g", 0.3774, 0.8774, 0]], "relaxed_in": "r²SCAN", "before_relaxation": {"source": "a calculated one from the Alexandria database", "space_group": "P4/mbm", "cell": {"a": 9.477, "c": 3.168}, "sites": [["Mg", "2a", 0, 0, 0], ["Zr", "4g", 0.1775, 0.6775, 0], ["Ir", "2c", 0, 0.5, 0.5], ["Ir", "8j", 0.0699, 0.2212, 0.5], ["B", "4g", 0.3764, 0.8764, 0]]}}, "notes_on_the_results": {"notes": ["The formation energy is relative to hcp Mg, ω-Zr (lower in r²SCAN than its usual form), fcc Ir and α-rhombohedral B.", "No lower state came from starting with parallel spins.", "Its electrons could fill whole bands, but these overlap the next by at least 1.54 eV."]}, "run_times": {"relaxation_and_ground_state": ["The learned potential PET-MAD, first guess at the structure, which DFT may not use (20 atoms): 16 s on 4 vCPUs (Intel Xeon).", "Our DFT code, r²SCAN single point, 4 runs (20 atoms): from 15 s (112 k-points, light settings) to 28 s (112 k-points, spin-polarised, light settings) on 4 vCPUs (Intel Xeon), summing to 93 s.", "Our DFT code, r²SCAN single point (20 atoms, 324 k-points): 7 s on 16 vCPUs (AMD EPYC).", "Our DFT code, r²SCAN relaxation, 2 runs (20 atoms, 5 steps): 10 s (144 k-points) and 40 s (324 k-points) on 16 vCPUs (Intel Xeon).", "Our DFT code, r²SCAN single point with band energies (20 atoms, 162 k-points, bands at 108 k-points): 24 s on 16 vCPUs (Intel Xeon).", "Our DFT code, r²SCAN single point with density of states (20 atoms, 81 k-points, 648-point k-mesh for the density of states): 9 s on 16 vCPUs (AMD EPYC).", "Our DFT code, r²SCAN+SOC single point with density of states (20 atoms, 81 k-points, 648-point k-mesh for the density of states): 56 s on 16 vCPUs (Intel Xeon).", "Together these used 46 vCPU-minutes."]}}